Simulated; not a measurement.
{"formula": "CaZn2Sb2", "space_group": "P-3m1", "property": "point defect", "of": {"defect": "Sb on Zn's site"}, "method": {"name": "HSE06 supercell at one k-point, with the atoms held where r²SCAN+rVV10 left them after a search in PBEsol, and corrected for its size", "program": "VASP 6.6.1, with our DFT code for the band gap and the permittivities, and pydefect 0.10.1 for the correction"}, "notes": ["Only the nearest neighbours are listed, so longer bonds may be left out.", "The remaining notes are on the crystal's structure and ground state.", "With spin–orbit coupling a gap in r²SCAN+rVV10 is usually too narrow, so it needn't be nearer the real one than the gap without."], "caution": "Some of these results are doubtful; see the notes after them.", "values": {"host_band_gap_eV": 0.5, "stable_charges": [1, -1], "further_charges_may_be_stable": true, "transition_levels": [{"charges": "+1/-1", "above_valence_band_eV": 0.39, "below_conduction_band_eV": 0.11}]}, "structure": {"cell": {"a": 4.42, "c": 7.413}, "sites": [["Ca", "1a", 0, 0, 0], ["Zn", "2d", "1/3", "2/3", 0.3684], ["Sb", "2d", "1/3", "2/3", 0.7422]], "relaxed_in": "r²SCAN+rVV10", "starting_structure": "a measured one from the Crystallography Open Database"}, "ground_state": {"method": "r²SCAN+rVV10", "program": "our DFT code", "energy_above_hull_meV_per_atom": 0, "magnetic_order": "none"}, "notes_on_the_results": {"notes": ["Charges from +3 to −1 were calculated, in a supercell of 50 atoms whose images lie 10.7 Å apart. There, at one mean-value k-point, away from Γ, VASP relaxed 15 defect structures with PBEsol, and then, with r²SCAN+rVV10, the best at each charge that the defect held. A relaxation stops, often at its first step in the second functional, once it is predicted to gain under 4 meV more in the first or 8 meV in the second, and that gain is counted. One that runs out of steps may have up to 50 meV left. The size correction (after Kumagai and Oba) uses a static permittivity of 19 to 22 by axis, from our DFT code's perturbation theory with r²SCAN. That functional gives this crystal a direct gap of only 0.16 eV, so the permittivity is a rough one, from a coarse k-mesh that avoids the points of high symmetry.", "VASP then ran HSE06 on three of the defect's structures and on the perfect cell, with the atoms held. Those are the states that were stable in r²SCAN or might become so, and the hybrid hasn't tested any other charge. The valence-band top is the perfect cell's highest level, moved by r²SCAN's step from its k-point to the true top, and the gap of 0.5 eV is HSE06's by our DFT code. Spin–orbit coupling is left out, and may narrow that gap by up to a few tenths of an eV.", "As the Fermi level rises through the gap, the defect's charge goes from +1 to −1. (+1/−1) lies 0.39 eV above the valence-band top and 0.11 eV below the conduction-band bottom. It takes more than one electron at once, but there the charge 0 lies 0.05 eV higher, so near that a negative U isn't shown.", "Counting from the valence-band top, the study from r²SCAN+rVV10's energies, in the same gap, has (+1/−1) at 0.26 eV.", "At a charge of +1, it has 4 Sb at 2.88 to 2.93 Å and 3 Zn at 3.35 to 3.45 Å, where Zn had 4 Sb at 2.68 to 2.77 Å and 3 Zn at 3.21 Å. At a charge of −1, it has 3 Sb at 2.82 to 2.95 Å, 1 Ca at 3.13 Å and 2 Zn at 3.13 to 3.28 Å, where Zn had 4 Sb at 2.68 to 2.77 Å and 3 Zn at 3.21 Å (of which 1 Zn is now 3.94 Å away and 1 Sb is now 3.48 Å away), and lies 0.8 Å off the site.", "The level (+1/−1) lies so near the conduction-band bottom that the charge −1 may not be stable.", "The remaining notes are on the crystal's structure and ground state.", "In r²SCAN+rVV10, a gap as narrow as this crystal's is often half the real one, or less."], "on_the_method": {"known_error": "This sort of defect wasn't checked systematically, but donors' levels deeper than 0.1 eV were 0.3 eV from measured ones on average, and anion vacancies' 0.5 eV."}}, "run_times": {"this_property": ["Our DFT code, r²SCAN single point, 2 runs (5 atoms): 6 s (75 k-points) and 7 s (375 k-points) on 4 vCPUs (AMD EPYC).", "Our DFT code, r²SCAN single point with band energies, 3 runs (5 atoms, 240 k-points): from 7 s (bands at 3 k-points) to 18 s (bands at 139 k-points) on 4 vCPUs, summing to 33 s.", "Our DFT code, HSE06 single point (5 atoms, 144 k-points): 20 s on 16 vCPUs (AMD EPYC).", "Our DFT code, HSE06 single point with band energies (5 atoms, 144 k-points, bands at 4 k-points): 43 s on 16 vCPUs (AMD EPYC).", "Our DFT code, r²SCAN single point with band energies (5 atoms, 196 k-points, bands at 4 k-points): 7 s on 4 vCPUs (AMD EPYC).", "Our DFT code, r²SCAN DFPT permittivity and Born charges with their ground state (5 atoms, 75 k-points): 2.3 min on 4 vCPUs (AMD EPYC).", "Our DFT code, r²SCAN DFPT Γ-point phonons with their ground state (5 atoms, 75 k-points): 4.5 min on 4 vCPUs (AMD EPYC).", "pydefect, finite-size charge corrections, 16 runs: 2 to 3 s each on 4 vCPUs (AMD EPYC), summing to 34 s.", "Its runs, timed or not, include those on the perfect crystal, and the semilocal search for the defect's structures."]}}